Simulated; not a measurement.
{"material": "amorphous SiO₂/largely crystalline HfO₂ with an oxide layer of 75% Ge and 25% Zr", "family": "dipole layers between amorphous silica and largely crystalline hafnia", "design": {"dopant": "Zr", "codopant": "Ge", "share": 75}, "added_cations_1e14_per_cm2": {"Ge": 5.44, "Zr": 1.81}, "method": "Learned potentials made this structure. NEP89 quenched the two films, and PET-MAD relaxed them, and then, with every mass set to 25 u, melted the middle of the stack at 5000 K, held it at 3200 K for 4.5 ps, cooled it to 1400 K in 9 ps and then to 100 K, and relaxed it. r²SCAN at 500 eV (PAW, Γ point, dipole correction) then relaxed it for up to 12 steps, towards 0.12 eV/Å. Atoms tagged 0 stayed where the potentials put them, and those tagged 2 moved as one body. The undoped stacks' and crystalline oxides' values were calculated beforehand in the DFT code, with the same PAW files. A threshold shift is the vacuum step of a blank, which is the same stack with a layer of HfO₂, less this stack's.", "check_against_measurements": "This method missed its check: for six elements, differences between mean shifts were 0.32 V off, where 0.25 was allowed and predicting no change gives 0.44. That supports a large change's direction, and not its size. The other quantities are unchecked. No measured shift was compared for Ge. No measured shift was compared for Zr.", "limits": "There is no silicon channel, gate metal or fixed charge, and the layer was put at the interface by hand. The potentials have no explicit long-range electrostatics. PET-MAD's energies favour large dipoles more than r²SCAN's do, so it probably exaggerates differences between layers. The slab's free faces can set its gap. The melt's height is fixed by an assumed volume for each oxide, which the added thickness mostly repeats.", "note": "This is one small glass. Its step scatters from glass to glass by 0.6 to 1.2 V, depending on the layer, so only the mean of many is a prediction. A state's shares are as the DFT code divides it among the atoms, and another division would give other shares.", "zero_of_the_shifts": "The blank only adds HfO₂ to HfO₂, which should shift nothing, yet its vacuum step lies 0.26 ± 0.05 V from that of the stack with no layer, for an unknown cause. So the zero of these shifts is unsure by about that much, and those from the blank were mostly more negative than the measured ones. This layer's mean shift is negative from the blank and positive from the stack with no layer, so the calculation doesn't show which way it moves a threshold.", "threshold_shift_of_all_cells_V": {"mean": -0.076, "standard_error": 0.07, "cells": 124, "mean_from_the_stack_with_no_layer": 0.179}, "r2SCAN": {"vacuum_step_hafnia_less_silica_eV": -1.796, "slab_gap_eV": 4.27, "highest_filled_state_shares": {"O": 0.96, "Si": 0.0, "Hf": 0.04, "Zr": 0.0, "Ge": 0.0}, "lowest_empty_state_shares": {"O": 0.54, "Si": 0.01, "Hf": 0.34, "Zr": 0.02, "Ge": 0.09}, "threshold_shift_V": -0.204, "largest_force_left_eV_per_angstrom": 0.098, "dopants": {"Ge": {"effective_coordination_number": 3.95, "oxygen_bond_angstrom": 1.753, "share_of_its_oxygens_on_Si": 0.23, "share_of_its_oxygens_on_Hf": 0.59}, "Zr": {"effective_coordination_number": 4.29, "oxygen_bond_angstrom": 2.008, "share_of_its_oxygens_on_Si": 0.12, "share_of_its_oxygens_on_Hf": 0.5}}, "Si_O_Si_bridges": 45, "oxygens_on_one_Si": 6, "O_O_bonds": 0}, "HSE06_on_that_structure": {"vacuum_step_hafnia_less_silica_eV": -1.912, "slab_gap_eV": 5.346}, "structure_from_the_learned_potentials": {"cell_angstrom": [10.5, 10.5, 29.0], "elements": "O O O O Si O O Si O O O Si O O Si O O Si O O O O O O O O O O Si O Si O Si O O Si O Si O O O O Si O Si O O Si O O Si Si Si O O Si O O O O O Si Si O Si Si O Si Si Si O O O O O O O O O O O Hf Hf O Hf Hf O O O O O O O O O O O O O Hf O Hf O Hf O O O Hf O O O O Hf O O O O O Hf O Hf O Hf Hf Hf Hf Hf Hf Hf Hf O O O Hf Hf O O Hf O O O Hf O Hf Zr Zr Ge O O O O O O O O O Ge O Ge Ge O O O Ge O O Ge O", "tags": "101111010100111100110011010010011000100010010101010101110000000101001001112111112221212111222121222222121211122211112212112111112122122222221112111111111111111111111111", "positions_angstrom": [[0.987, 1.892, 9.766], [8.316, 8.392, 5.313], [5.186, 3.571, 11.363], [0.026, 3.312, 11.875], [1.186, 2.362, 11.303], [8.334, 4.627, 11.995], [6.318, 6.711, 5.134], [4.035, 2.43, 11.317], [1.421, 1.264, 5.388], [6.32, 0.451, 10.407], [6.534, 1.057, 5.813], [5.37, 5.598, 5.826], [4.126, 9.521, 10.063], [4.247, 5.126, 9.475], [8.657, 8.732, 11.312], [1.056, 0.995, 12.148], [9.181, 1.003, 5.454], [1.27, 0.757, 8.685], [8.054, 9.95, 12.145], [8.259, 1.967, 11.393], [0.269, 9.429, 5.589], [5.67, 9.144, 5.621], [8.08, 7.352, 11.963], [3.135, 7.479, 8.834], [2.613, 5.385, 7.429], [6.59, 5.703, 10.452], [7.86, 4.992, 7.99], [8.038, 2.604, 7.171], [5.129, 5.119, 10.824], [3.978, 0.631, 5.589], [2.709, 4.539, 6.045], [9.151, 6.143, 9.965], [2.736, 8.716, 9.822], [3.137, 3.019, 6.342], [5.168, 0.045, 7.886], [8.206, 8.943, 8.213], [1.566, 9.764, 9.333], [0.126, 0.5, 5.972], [1.202, 4.577, 5.453], [2.591, 0.856, 7.758], [2.584, 3.148, 11.391], [9.595, 8.329, 7.634], [6.825, 8.054, 5.896], [4.523, 6.06, 11.957], [2.78, 1.459, 6.257], [4.135, 1.632, 9.901], [8.992, 4.563, 5.651], [8.018, 5.973, 11.138], [10.44, 6.802, 5.66], [6.544, 1.165, 13.111], [10.389, 5.257, 6.133], [0.973, 8.304, 12.254], [3.793, 6.082, 8.27], [9.964, 0.993, 17.735], [9.244, 3.587, 9.678], [7.23, 0.771, 11.727], [3.939, 5.173, 5.157], [8.042, 10.459, 7.648], [7.034, 8.044, 7.524], [0.086, 0.824, 7.584], [4.993, 6.322, 7.227], [9.786, 8.22, 6.019], [7.77, 4.099, 6.641], [8.141, 8.865, 9.792], [9.235, 4.966, 8.86], [4.963, 0.282, 9.501], [6.305, 4.276, 5.982], [5.329, 0.082, 6.263], [9.035, 3.352, 11.266], [7.97, 1.132, 6.536], [10.423, 5.112, 7.768], [2.227, 8.112, 11.251], [7.84, 7.926, 19.369], [9.685, 3.36, 20.142], [5.844, 6.987, 23.812], [10.283, 6.952, 20.111], [7.512, 0.468, 16.237], [6.444, 6.996, 17.291], [9.995, 10.441, 20.247], [5.627, 9.753, 17.995], [8.607, 1.735, 22.049], [1.887, 8.732, 23.438], [4.473, 10.484, 22.339], [9.425, 5.394, 17.893], [9.721, 3.485, 22.338], [0.158, 5.026, 19.656], [5.885, 5.23, 21.856], [9.978, 8.717, 17.884], [1.358, 5.045, 14.56], [4.92, 7.451, 19.702], [8.286, 6.981, 23.864], [3.035, 10.483, 23.862], [3.358, 5.234, 22.05], [4.092, 8.086, 17.019], [0.594, 6.985, 23.81], [1.884, 4.411, 19.258], [5.844, 3.483, 23.813], [0.637, 8.731, 21.853], [3.035, 3.483, 23.866], [1.886, 5.233, 23.438], [8.286, 10.482, 23.862], [7.139, 8.732, 23.439], [2.304, 9.098, 19.194], [1.887, 1.731, 23.438], [5.307, 2.472, 15.129], [0.635, 5.234, 21.852], [10.431, 0.569, 15.061], [0.46, 8.817, 19.689], [0.278, 7.831, 15.497], [3.358, 1.734, 22.049], [8.609, 8.732, 22.049], [8.606, 5.234, 22.048], [6.56, 2.189, 16.617], [7.403, 0.302, 20.001], [4.612, 3.257, 20.2], [0.034, 3.252, 16.451], [8.286, 3.485, 23.865], [5.885, 1.725, 21.856], [2.207, 8.157, 16.018], [0.634, 1.724, 21.854], [3.463, 3.472, 18.548], [7.408, 2.425, 18.624], [7.138, 1.731, 23.44], [6.305, 9.038, 19.803], [3.53, 10.293, 18.239], [8.456, 7.245, 17.687], [9.044, 1.531, 19.444], [1.356, 1.738, 16.554], [4.472, 3.484, 22.342], [5.859, 1.713, 19.763], [3.035, 6.983, 23.863], [5.886, 8.731, 21.855], [4.624, 0.071, 20.145], [9.723, 10.484, 22.337], [7.138, 5.233, 23.44], [3.358, 8.733, 22.049], [0.595, 3.485, 23.808], [4.473, 6.985, 22.339], [5.845, 10.484, 23.811], [0.594, 10.483, 23.81], [4.413, 5.137, 17.978], [9.34, 10.083, 16.397], [3.012, 7.661, 14.348], [9.723, 6.984, 22.337], [4.552, 6.61, 13.838], [6.061, 8.972, 16.006], [0.204, 6.373, 14.502], [4.157, 5.146, 15.075], [4.89, 10.276, 15.005], [0.403, 6.9, 12.856], [4.015, 1.397, 12.582], [10.249, 8.865, 11.369], [5.993, 7.701, 14.509], [1.348, 9.308, 13.499], [2.096, 6.304, 16.854], [2.642, 3.419, 16.613], [4.855, 6.792, 18.073], [2.256, 1.531, 14.732], [1.221, 0.514, 13.793], [2.596, 4.978, 15.809], [2.43, 1.554, 18.333], [8.1, 8.506, 16.133], [7.684, 3.734, 16.229], [9.262, 4.375, 16.353], [9.222, 5.657, 15.142], [2.159, 10.108, 16.661], [5.038, 1.2, 13.993], [4.936, 1.916, 17.922]]}, "structure_after_r2SCAN": {"cell_angstrom": [10.5, 10.5, 29.0], "elements": "O O O O Si O O Si O O O Si O O Si O O Si O O O O O O O O O O Si O Si O Si O O Si O Si O O O O Si O Si O O Si O O Si Si Si O O Si O O O O O Si Si O Si Si O Si Si Si O O O O O O O O O O O Hf Hf O Hf Hf O O O O O O O O O O O O O Hf O Hf O Hf O O O Hf O O O O Hf O O O O O Hf O Hf O Hf Hf Hf Hf Hf Hf Hf Hf O O O Hf Hf O O Hf O O O Hf O Hf Zr Zr Ge O O O O O O O O O Ge O Ge Ge O O O Ge O O Ge O", "tags": "101111010100111100110011010010011000100010010101010101110000000101001001112111112221212111222121222222121211122211112212112111112122122222221112111111111111111111111111", "positions_angstrom": [[1.027, 1.85, 9.819], [8.316, 8.392, 5.313], [5.201, 3.549, 11.357], [0.063, 3.325, 11.852], [1.22, 2.328, 11.358], [8.316, 4.539, 11.954], [6.318, 6.711, 5.134], [4.088, 2.372, 11.366], [1.421, 1.264, 5.388], [6.334, 0.427, 10.388], [6.534, 1.057, 5.813], [5.37, 5.598, 5.826], [4.106, 9.501, 10.068], [4.213, 5.164, 9.514], [8.642, 8.681, 11.331], [1.047, 1.014, 12.263], [9.181, 1.003, 5.454], [1.27, 0.757, 8.685], [7.983, 9.885, 12.154], [8.409, 1.853, 11.266], [0.269, 9.429, 5.589], [5.67, 9.144, 5.621], [8.088, 7.295, 11.986], [3.155, 7.512, 8.742], [2.613, 5.385, 7.429], [6.551, 5.707, 10.502], [7.86, 4.992, 7.99], [8.038, 2.604, 7.171], [5.095, 5.105, 10.862], [3.978, 0.631, 5.589], [2.709, 4.539, 6.045], [9.131, 6.122, 9.981], [2.723, 8.69, 9.768], [3.137, 3.019, 6.342], [5.168, 0.045, 7.886], [8.206, 8.943, 8.213], [1.556, 9.755, 9.322], [0.126, 0.5, 5.972], [1.202, 4.577, 5.453], [2.591, 0.856, 7.758], [2.634, 3.074, 11.495], [9.595, 8.329, 7.634], [6.825, 8.054, 5.896], [4.483, 5.99, 12.042], [2.78, 1.459, 6.257], [4.141, 1.6, 9.934], [8.992, 4.563, 5.651], [8.003, 5.922, 11.152], [10.44, 6.802, 5.66], [6.683, 1.35, 13.024], [10.389, 5.257, 6.133], [1.016, 8.211, 12.208], [3.793, 6.082, 8.27], [10.272, 0.741, 17.761], [9.285, 3.576, 9.642], [7.293, 0.762, 11.667], [3.939, 5.173, 5.157], [8.042, 10.459, 7.648], [7.034, 8.044, 7.524], [0.086, 0.824, 7.584], [4.993, 6.322, 7.227], [9.786, 8.22, 6.019], [7.77, 4.099, 6.641], [8.169, 8.843, 9.798], [9.235, 4.966, 8.86], [4.961, 0.256, 9.504], [6.305, 4.276, 5.982], [5.329, 0.082, 6.263], [9.083, 3.301, 11.219], [7.97, 1.132, 6.536], [10.423, 5.112, 7.768], [2.173, 7.953, 11.112], [8.136, 7.732, 19.326], [9.996, 3.06, 20.184], [6.159, 6.704, 23.854], [10.55, 6.685, 20.165], [7.811, 0.28, 16.287], [6.825, 6.54, 17.334], [10.297, 10.171, 20.28], [5.811, 9.42, 17.982], [8.921, 1.452, 22.091], [2.201, 8.449, 23.48], [4.788, 10.2, 22.38], [9.68, 5.079, 18.009], [10.035, 3.202, 22.38], [0.434, 4.757, 19.724], [6.2, 4.947, 21.898], [10.299, 8.465, 17.922], [1.466, 4.976, 14.63], [5.258, 7.129, 19.692], [8.601, 6.698, 23.906], [3.349, 10.2, 23.904], [3.672, 4.951, 22.092], [4.452, 7.606, 16.927], [0.908, 6.702, 23.852], [2.178, 4.18, 19.359], [6.159, 3.2, 23.855], [0.951, 8.448, 21.895], [3.349, 3.2, 23.908], [2.201, 4.95, 23.48], [8.6, 10.199, 23.904], [7.453, 8.449, 23.481], [2.56, 8.796, 19.086], [2.202, 1.448, 23.48], [5.487, 2.204, 15.272], [0.95, 4.951, 21.894], [10.72, 0.323, 15.114], [0.738, 8.533, 19.725], [0.531, 7.881, 15.536], [3.672, 1.451, 22.091], [8.923, 8.449, 22.091], [8.921, 4.951, 22.09], [6.846, 1.96, 16.665], [7.682, 0.034, 19.982], [4.891, 2.997, 20.253], [0.285, 3.032, 16.403], [8.6, 3.202, 23.907], [6.199, 1.442, 21.898], [2.442, 7.933, 16.346], [0.949, 1.441, 21.896], [3.714, 3.223, 18.617], [7.692, 2.201, 18.666], [7.452, 1.448, 23.482], [6.565, 8.757, 19.798], [3.808, 10.191, 18.347], [8.745, 6.957, 17.664], [9.338, 1.253, 19.466], [1.602, 1.508, 16.594], [4.786, 3.201, 22.384], [6.17, 1.485, 19.815], [3.349, 6.7, 23.905], [6.2, 8.448, 21.897], [4.93, -0.191, 20.202], [10.038, 10.201, 22.379], [7.452, 4.95, 23.482], [3.672, 8.45, 22.09], [0.909, 3.202, 23.85], [4.787, 6.702, 22.381], [6.159, 10.201, 23.853], [0.908, 10.2, 23.852], [4.704, 4.808, 17.974], [9.629, 9.806, 16.416], [3.066, 7.516, 14.581], [10.038, 6.701, 22.378], [4.581, 6.47, 13.946], [6.278, 8.727, 15.968], [0.401, 6.379, 14.602], [4.216, 4.932, 15.092], [5.283, 10.04, 14.831], [0.46, 6.846, 12.926], [4.148, 1.32, 12.618], [10.23, 8.82, 11.452], [6.173, 7.37, 14.577], [1.623, 9.216, 13.327], [2.166, 6.032, 17.016], [2.829, 3.204, 16.692], [5.223, 6.439, 18.064], [2.51, 1.32, 14.771], [1.45, 0.363, 13.796], [2.688, 4.766, 15.894], [2.642, 1.364, 18.442], [8.31, 8.297, 16.193], [7.984, 3.477, 16.187], [9.529, 4.175, 16.414], [9.479, 5.69, 15.463], [2.604, 9.952, 16.703], [5.246, 1.081, 13.983], [5.188, 1.582, 18.01]]}, "run_times": ["melt and quench of 2 cells with the learned potential PET-MAD, 64 runs (168 atoms): 2,061 to 5,232 s each on 4 vCPUs (AMD EPYC, Intel Xeon).", "r²SCAN relaxation, 128 runs (168 atoms): 105 to 713 s each on 16 vCPUs (AMD EPYC, Intel Xeon).", "HSE06 single point, 3 runs (168 atoms): 410 to 518 s each on 16 vCPUs (AMD EPYC)."]}